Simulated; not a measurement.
{"formula": "CsTlMoCl6", "space_group": "P312", "property": "band gap", "method": {"name": "HSE06, without phonons or spin–orbit coupling", "program": "dft", "known_error": "In our one test on a magnet of a 4d or 5d metal HSE06's gap was about 2 eV wider than the measured one, and in 44 magnetic insulators of 3d metals it missed by 0.7 eV on average."}, "notes": ["Whether the gap is direct is judged in the zone of the magnetic cell, which is twice as large as the crystal's primitive cell and folds its bands.", "Spin–orbit coupling, which is left out, may narrow this gap.", "In our tests on 202 insulators with thallium, it took 0.15 eV off the gap in the median, and up to 1.0.", "An atomic sphere holds only a third to three quarters of a 4d or 5d ion's spin.", "The remaining notes are on the crystal's structure and ground state.", "r²SCAN+U+rVV10 can choose the wrong magnetic order, or give one to a crystal that really has none."], "caution": "The crystal's structure or ground state is in some doubt; see the notes after the results.", "values": {"band_gap_eV": 1.22, "gap_type": "direct", "least_direct_gap_eV": 1.22, "band_gap_with_spin_orbit_eV": null, "sizes_of_the_largest_moments_within_atomic_spheres_μB": {"Mo": 1.41}}, "structure": {"cell": {"a": 7.532, "c": 6.469}, "sites": [["Cs", "1a", 0, 0, 0], ["Tl", "1d", "1/3", "2/3", 0.5], ["Mo", "1f", "2/3", "1/3", 0.5], ["Cl", "6l", 0.4109, 0.0708, 0.7163]], "relaxed_in": "r²SCAN+U+rVV10 (U = 2.7 eV on Mo)", "starting_structure": "a calculated one from the Alexandria database"}, "ground_state": {"method": "r²SCAN+U+rVV10", "program": "dft", "energy_above_hull_meV_per_atom": 115, "band_gap_eV": 0.75, "band_gap_with_spin_orbit_eV": 0.71, "magnetic_order": "antiferromagnetic", "kind_of_order_is_decided_in_this_method": false}, "notes_on_the_results": {"notes": ["HSE06 with spin–orbit coupling isn't set up here for magnets. The change that the coupling makes in r²SCAN+U+rVV10 would leave a gap of 1.17 eV, but what it does to this partly filled shell there needn't hold in HSE06.", "The remaining notes are on the crystal's structure and ground state.", "The magnetic order is undecided, since the lowest states are too close to rank with confidence.", "The gap depends on the order: in r²SCAN+U+rVV10 and on the same k-points, another state, with a net moment of 2.0 μB per formula unit, has a gap that is 0.14 eV narrower.", "The gap in r²SCAN+U+rVV10 may be too narrow, but a U on Mo or W can also open a gap in a crystal that is really a metal."]}, "run_times": {"this_property": ["HSE06 single point with band energies (18 atoms, 18 k-points, bands at 3 k-points, spin-polarised): 2.7 min on 16 vCPUs (Intel Xeon).", "HSE06 single point with band energies (18 atoms, 18 k-points, bands at 3 k-points, spin-polarised): 1.9 min on 32 vCPUs (Intel Xeon).", "PBEsol+U single point, 4 runs (18 atoms, 2×2×2 k-mesh, spin-polarised): 16 to 33 s each on 4 vCPUs (Intel Xeon), summing to 83 s.", "PBEsol+U search for the lowest filling of the orbitals (18 atoms, 2×2×2 k-mesh, spin-polarised, light settings): 81 s on 4 vCPUs (Intel Xeon).", "Together these used 1.9 vCPU-hours."]}}